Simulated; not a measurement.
{"material": "amorphous SiO₂/largely crystalline HfO₂ with an oxide layer of 50% Ga and 50% Li", "family": "dipole layers between amorphous silica and largely crystalline hafnia", "design": {"dopant": "Li", "codopant": "Ga", "share": 50}, "added_cations_1e14_per_cm2": {"Ga": 3.63, "Li": 3.63}, "method": "Learned potentials made this structure. NEP89 quenched the two films, and PET-MAD relaxed them, and then, with every mass set to 25 u, melted the middle of the stack at 5000 K, held it at 3200 K for 4.5 ps, cooled it to 1400 K in 9 ps and then to 100 K, and relaxed it. r²SCAN at 500 eV (PAW, Γ point, dipole correction) then relaxed it for up to 12 steps, towards 0.12 eV/Å. Atoms tagged 0 stayed where the potentials put them, and those tagged 2 moved as one body. The undoped stacks' and crystalline oxides' values were calculated beforehand in the DFT code, with the same PAW files. A threshold shift is the vacuum step of a blank, which is the same stack with a layer of HfO₂, less this stack's.", "check_against_measurements": "This method missed its check: for six elements, differences between mean shifts were 0.32 V off, where 0.25 was allowed and predicting no change gives 0.44. That supports a large change's direction, and not its size. The other quantities are unchecked. No measured shift was compared for Ga. No measured shift was compared for Li.", "limits": "There is no silicon channel, gate metal or fixed charge, and the layer was put at the interface by hand. The potentials have no explicit long-range electrostatics. PET-MAD's energies favour large dipoles more than r²SCAN's do, so it probably exaggerates differences between layers. The slab's free faces can set its gap. The melt's height is fixed by an assumed volume for each oxide, which the added thickness mostly repeats.", "note": "This is one small glass. Its step scatters from glass to glass by 0.6 to 1.2 V, depending on the layer, so only the mean of many is a prediction. A state's shares are as the DFT code divides it among the atoms, and another division would give other shares.", "zero_of_the_shifts": "The blank only adds HfO₂ to HfO₂, which should shift nothing, yet its vacuum step lies 0.26 ± 0.05 V from that of the stack with no layer, for an unknown cause. So the zero of these shifts is unsure by about that much, and those from the blank were mostly more negative than the measured ones.", "threshold_shift_of_all_cells_V": {"mean": -0.603, "standard_error": 0.082, "cells": 127, "mean_from_the_stack_with_no_layer": -0.336}, "r2SCAN": {"vacuum_step_hafnia_less_silica_eV": -1.041, "slab_gap_eV": 4.397, "highest_filled_state_shares": {"Si": 0.0, "O": 0.95, "Hf": 0.05, "Ga": 0.0, "Li": 0.0}, "lowest_empty_state_shares": {"Si": 0.03, "O": 0.56, "Hf": 0.28, "Ga": 0.1, "Li": 0.03}, "threshold_shift_V": -0.891, "largest_force_left_eV_per_angstrom": 0.055, "dopants": {"Ga": {"effective_coordination_number": 4.08, "oxygen_bond_angstrom": 1.86, "share_of_its_oxygens_on_Si": 0.36, "share_of_its_oxygens_on_Hf": 0.57}, "Li": {"effective_coordination_number": 3.66, "oxygen_bond_angstrom": 1.975, "share_of_its_oxygens_on_Si": 0.36, "share_of_its_oxygens_on_Hf": 0.57}}, "Si_O_Si_bridges": 45, "oxygens_on_one_Si": 6, "O_O_bonds": 0}, "structure_from_the_learned_potentials": {"cell_angstrom": [10.5, 10.5, 28.0], "elements": "Si O O O O Si Si O O O Si O Si O O Si Si O Si Si O O O O O O O Si O O Si O O O O O O O Si O Si Si O O Si O Si O O O O Si O O O O Si O O O Si O O Si O O Si O O Si Si Si O Hf Hf O O O O O O O O Hf O Hf O O O O O Hf O Hf O Hf O O O O O Hf Hf O O Hf Hf O O O O O Hf Hf O O O O Hf Hf O O O O Hf Hf O O O O Hf Hf O O Hf Hf O Hf Hf O O O Hf O Ga O Li Ga O Li O Ga Ga O O O O Li Li O", "tags": "0000010110110111001010101011001011000011011001010110110111100001101001002212221211111122212121211221211122121112221111221221121112222221122122111111111111111111", "positions_angstrom": [[2.89, 8.423, 5.814], [7.888, 6.806, 6.162], [8.286, 2.009, 7.14], [9.665, 8.575, 5.666], [4.387, 8.602, 5.238], [0.361, 9.626, 12.308], [6.776, 9.222, 8.695], [4.174, 3.371, 9.861], [0.198, 3.587, 13.089], [8.072, 8.752, 7.831], [8.449, 7.54, 12.047], [10.07, 4.945, 10.73], [1.938, 3.24, 6.881], [7.372, 10.494, 9.547], [5.54, 5.561, 12.505], [8.804, 5.635, 9.987], [1.843, 8.073, 8.355], [3.144, 2.26, 6.401], [4.15, 5.629, 13.408], [1.388, 6.0, 6.355], [6.311, 2.176, 10.527], [4.971, 0.527, 5.648], [4.247, 8.414, 11.717], [1.742, 9.541, 5.456], [7.455, 4.998, 10.684], [8.966, 5.626, 8.35], [8.812, 7.203, 10.5], [7.07, 5.029, 12.304], [0.643, 9.047, 7.814], [0.4, 2.81, 6.576], [0.505, 1.181, 10.088], [2.182, 4.626, 6.118], [4.479, 6.486, 14.773], [7.239, 3.646, 13.066], [7.006, 9.18, 5.403], [5.868, 2.868, 6.093], [1.496, 6.551, 7.887], [10.315, 5.756, 6.058], [2.76, 7.764, 11.554], [6.072, 8.296, 9.825], [8.16, 8.385, 6.237], [7.001, 0.789, 10.918], [8.121, 0.961, 12.048], [10.125, 0.452, 6.186], [8.85, 5.644, 6.727], [2.122, 1.497, 10.045], [0.329, 9.528, 6.276], [2.261, 7.909, 9.959], [4.987, 1.571, 8.152], [10.288, 2.352, 10.915], [3.01, 6.372, 12.392], [9.874, 1.693, 7.158], [0.262, 10.259, 10.815], [5.738, 10.417, 11.552], [2.157, 7.042, 5.378], [7.034, 8.373, 12.234], [5.737, 8.794, 11.333], [1.917, 3.907, 11.071], [6.826, 0.662, 14.292], [5.635, 9.435, 7.568], [4.702, 1.822, 6.56], [6.578, 3.609, 8.454], [3.113, 8.473, 7.431], [0.349, 3.755, 11.51], [9.561, 8.617, 12.589], [1.97, 3.516, 8.466], [2.592, 3.071, 9.878], [10.328, 1.296, 8.642], [8.047, 4.34, 6.262], [5.501, 2.693, 9.245], [7.188, 3.207, 6.984], [5.518, 9.542, 5.955], [3.44, 2.178, 20.934], [10.439, 0.707, 22.327], [1.54, 7.668, 17.107], [6.935, 2.177, 20.939], [5.184, 4.665, 22.704], [5.19, 7.106, 22.755], [5.133, 8.814, 19.221], [5.191, 9.914, 22.7], [3.789, 1.091, 14.41], [4.921, 5.924, 17.916], [7.122, 6.33, 16.692], [3.48, 10.014, 18.636], [1.94, 5.94, 18.212], [10.414, 5.02, 18.486], [10.436, 4.705, 20.747], [10.434, 7.428, 20.942], [10.444, 9.956, 20.743], [10.212, 1.155, 17.544], [1.692, 9.911, 22.698], [5.324, 7.29, 16.406], [3.436, 4.706, 20.748], [3.498, 4.611, 18.541], [10.437, 2.18, 20.941], [6.909, 4.929, 18.393], [8.684, 9.037, 18.998], [3.437, 7.426, 20.944], [8.685, 4.665, 22.702], [8.673, 3.499, 18.976], [6.942, 7.424, 20.936], [1.548, 2.166, 17.477], [8.64, 7.683, 17.205], [6.976, 3.542, 16.985], [1.691, 1.853, 22.75], [3.44, 0.707, 22.325], [3.346, 9.82, 15.354], [8.683, 7.109, 22.762], [6.695, 8.722, 17.246], [7.516, 0.74, 17.189], [1.772, 0.787, 19.035], [3.443, 9.951, 20.743], [6.938, 5.958, 22.331], [8.686, 3.295, 21.229], [5.242, 3.659, 19.124], [1.67, 8.696, 18.992], [3.384, 3.27, 16.926], [2.796, 0.428, 16.876], [6.936, 0.709, 22.33], [8.687, 8.545, 21.227], [8.452, 8.854, 15.392], [1.685, 4.661, 22.703], [8.691, 9.918, 22.695], [8.629, 6.098, 18.726], [8.671, 2.483, 17.046], [1.687, 8.542, 21.226], [1.787, 8.564, 15.272], [3.592, 8.423, 17.119], [10.34, 6.468, 16.929], [5.185, 1.858, 22.757], [5.186, 3.297, 21.229], [5.19, 8.543, 21.228], [1.681, 7.103, 22.756], [6.938, 9.954, 20.746], [10.432, 5.957, 22.332], [6.666, 10.083, 18.709], [1.691, 3.52, 19.062], [1.688, 3.295, 21.227], [3.434, 5.956, 22.334], [10.456, 3.628, 17.082], [8.685, 1.858, 22.756], [6.938, 4.702, 20.748], [0.091, 10.103, 18.711], [9.074, 2.164, 14.96], [3.277, 2.79, 14.977], [1.702, 8.706, 12.362], [5.393, 2.411, 17.649], [7.013, 9.996, 15.71], [0.294, 0.235, 13.498], [5.226, 0.609, 13.377], [10.451, 8.939, 17.106], [7.796, 2.045, 13.608], [0.232, 2.067, 14.104], [1.521, 2.274, 15.348], [5.261, 9.168, 15.231], [3.653, 4.153, 13.852], [5.061, 0.756, 18.476], [8.08, 9.82, 13.373], [10.37, 9.333, 15.194], [8.162, 6.17, 12.859]]}, "structure_after_r2SCAN": {"cell_angstrom": [10.5, 10.5, 28.0], "elements": "Si O O O O Si Si O O O Si O Si O O Si Si O Si Si O O O O O O O Si O O Si O O O O O O O Si O Si Si O O Si O Si O O O O Si O O O O Si O O O Si O O Si O O Si O O Si Si Si O Hf Hf O O O O O O O O Hf O Hf O O O O O Hf O Hf O Hf O O O O O Hf Hf O O Hf Hf O O O O O Hf Hf O O O O Hf Hf O O O O Hf Hf O O O O Hf Hf O O Hf Hf O Hf Hf O O O Hf O Ga O Li Ga O Li O Ga Ga O O O O Li Li O", "tags": "0000010110110111001010101011001011000011011001010110110111100001101001002212221211111122212121211221211122121112221111221221121112222221122122111111111111111111", "positions_angstrom": [[2.89, 8.423, 5.814], [7.888, 6.806, 6.162], [8.286, 2.009, 7.14], [9.665, 8.575, 5.666], [4.387, 8.602, 5.238], [0.312, 9.706, 12.284], [6.776, 9.222, 8.695], [4.156, 3.39, 9.859], [0.028, 3.76, 13.002], [8.072, 8.752, 7.831], [8.412, 7.634, 12.02], [10.025, 5.035, 10.662], [1.938, 3.24, 6.881], [7.364, 10.508, 9.514], [5.408, 5.74, 12.37], [8.756, 5.734, 9.959], [1.843, 8.073, 8.355], [3.144, 2.26, 6.401], [3.992, 5.719, 13.24], [1.388, 6.0, 6.355], [6.292, 2.207, 10.513], [4.971, 0.527, 5.648], [4.214, 8.426, 11.692], [1.742, 9.541, 5.456], [7.369, 5.143, 10.603], [8.966, 5.626, 8.35], [8.789, 7.3, 10.473], [6.934, 5.183, 12.205], [0.643, 9.047, 7.814], [0.4, 2.81, 6.576], [0.478, 1.223, 10.093], [2.182, 4.626, 6.118], [4.202, 6.62, 14.578], [7.047, 3.784, 12.924], [7.006, 9.18, 5.403], [5.868, 2.868, 6.093], [1.496, 6.551, 7.887], [10.315, 5.756, 6.058], [2.703, 7.867, 11.509], [6.056, 8.284, 9.802], [8.16, 8.385, 6.237], [6.943, 0.797, 10.865], [8.043, 0.972, 12.014], [10.125, 0.452, 6.186], [8.85, 5.644, 6.727], [2.097, 1.529, 10.09], [0.329, 9.528, 6.276], [2.207, 7.984, 9.942], [4.987, 1.571, 8.152], [10.255, 2.418, 10.883], [2.834, 6.429, 12.246], [9.874, 1.693, 7.158], [0.176, 10.301, 10.784], [5.628, 10.453, 11.412], [2.157, 7.042, 5.378], [7.02, 8.51, 12.176], [5.688, 8.826, 11.285], [1.868, 3.965, 11.044], [6.381, 0.924, 14.082], [5.635, 9.435, 7.568], [4.702, 1.822, 6.56], [6.578, 3.609, 8.454], [3.113, 8.473, 7.431], [0.288, 3.853, 11.442], [9.565, 8.65, 12.587], [1.97, 3.516, 8.466], [2.572, 3.097, 9.892], [10.328, 1.296, 8.642], [8.047, 4.34, 6.262], [5.48, 2.714, 9.233], [7.188, 3.207, 6.984], [5.518, 9.542, 5.955], [3.043, 2.447, 20.624], [10.042, 0.976, 22.017], [1.144, 7.878, 16.828], [6.538, 2.446, 20.629], [4.787, 4.934, 22.394], [4.793, 7.375, 22.445], [4.742, 9.064, 18.903], [4.794, 10.183, 22.39], [3.364, 1.231, 14.096], [4.538, 6.168, 17.668], [6.737, 6.582, 16.44], [3.08, 10.246, 18.316], [1.557, 6.15, 17.882], [10.032, 5.258, 18.185], [10.039, 4.974, 20.437], [10.037, 7.698, 20.632], [10.047, 10.225, 20.433], [9.816, 1.417, 17.321], [1.295, 10.18, 22.388], [4.945, 7.534, 16.174], [3.04, 4.975, 20.439], [3.126, 4.842, 18.252], [10.04, 2.449, 20.631], [6.522, 5.166, 18.099], [8.291, 9.277, 18.703], [3.04, 7.695, 20.634], [8.288, 4.934, 22.393], [8.269, 3.745, 18.682], [6.544, 7.694, 20.626], [1.159, 2.398, 17.22], [8.258, 7.915, 16.947], [6.605, 3.8, 16.668], [1.294, 2.122, 22.441], [3.043, 0.976, 22.016], [2.913, 9.973, 15.033], [8.286, 7.378, 22.452], [6.313, 8.986, 16.945], [7.136, 0.991, 16.918], [1.4, 1.02, 18.747], [3.046, 10.22, 20.434], [6.541, 6.228, 22.021], [8.289, 3.564, 20.919], [4.869, 3.893, 18.823], [1.277, 8.929, 18.699], [3.061, 3.45, 16.687], [2.323, 0.578, 16.551], [6.539, 0.978, 22.02], [8.29, 8.814, 20.917], [8.061, 9.118, 15.09], [1.288, 4.93, 22.393], [8.294, 10.187, 22.385], [8.243, 6.348, 18.451], [8.286, 2.725, 16.771], [1.29, 8.811, 20.917], [1.373, 8.674, 14.986], [3.189, 8.636, 16.821], [9.932, 6.702, 16.654], [4.788, 2.127, 22.447], [4.789, 3.566, 20.919], [4.793, 8.812, 20.918], [1.284, 7.372, 22.447], [6.541, 10.224, 20.436], [10.036, 6.226, 22.022], [6.258, 10.351, 18.411], [1.297, 3.776, 18.766], [1.291, 3.564, 20.917], [3.037, 6.226, 22.024], [10.059, 3.874, 16.786], [8.288, 2.127, 22.446], [6.541, 4.972, 20.438], [-0.298, 10.331, 18.409], [8.799, 2.249, 14.749], [2.987, 2.924, 14.758], [1.734, 8.905, 12.319], [4.981, 2.68, 17.324], [6.59, 10.221, 15.443], [0.192, 0.355, 13.426], [4.841, 0.755, 13.108], [10.055, 9.172, 16.808], [7.516, 2.16, 13.43], [-0.042, 2.196, 13.928], [1.219, 2.533, 15.15], [4.846, 9.372, 14.928], [3.553, 4.228, 13.649], [4.645, 0.991, 18.107], [7.908, 9.915, 13.308], [9.999, 9.503, 14.944], [8.047, 6.272, 12.809]]}, "run_times": ["melt and quench of 2 cells with the learned potential PET-MAD, 64 runs (160 atoms): 3,092 to 6,317 s each on 4 vCPUs (AMD EPYC, Intel Xeon).", "r²SCAN relaxation, 128 runs (160 atoms): 94 to 675 s each on 16 vCPUs (AMD EPYC, Intel Xeon).", "HSE06 single point, 4 runs (160 atoms): 408 to 799 s each on 16 vCPUs (AMD EPYC, Intel Xeon)."]}